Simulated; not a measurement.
{"formula": "BaBiGaO4", "space_group": "P2_1/m", "property": "electronic permittivity and Born charges", "method": {"name": "HSE06 perturbation theory, with the ions held, on the structure from r²SCAN", "program": "dft", "known_error": "In our tests of HSE06 on 19 crystals without moments, the electronic permittivity was typically 2% from the measured one, and at worst 35% too low."}, "notes": ["The indices and the reflectance, at normal incidence, hold well below the gap and above the vibrations, and the polarisability is by Clausius and Mossotti's relation. A single permittivity is a mean over directions, and the single index and the reflectance follow from the mean electronic permittivity. The principal indices are listed lowest first, and the birefringence is their spread.", "Tensors have x along a and y in the plane of a and b, and a Born tensor is that of the atom at its site's listed position, with a row for each direction of the field. An element's sites are numbered in the structure's order.", "The structure's stability wasn't tested in HSE06.", "The values leave out spin–orbit coupling.", "The remaining notes are on the crystal's structure and ground state.", "With spin–orbit coupling a gap in r²SCAN is usually too narrow, so it needn't be nearer the real one than the gap without."], "values": {"electronic_permittivity": 3.51, "refractive_index": 1.87, "principal_refractive_indices": [1.863, 1.874, 1.885], "birefringence": 0.022, "reflectance_below_the_gap": 0.093, "electronic_polarisability_Å3_per_formula_unit": 13.8, "electronic_permittivity_tensor": [[3.47, 0, 0.01], [0, 3.55, 0], [0.01, 0, 3.51]], "born_charges_e": [{"site": "Ba", "mean": 2.77, "tensor": [[2.65, 0, -0.26], [0, 2.38, 0], [-0.38, 0, 3.28]]}, {"site": "Bi", "mean": 3.01, "tensor": [[2.67, 0, 0.06], [0, 3.2, 0], [0.23, 0, 3.16]]}, {"site": "Ga", "mean": 2.56, "tensor": [[2.63, 0, 0.36], [0, 3.12, 0], [-0.01, 0, 1.95]]}, {"site": "O1", "mean": -2.15, "tensor": [[-2.32, 0, 0.31], [0, -1.65, 0], [0.46, 0, -2.47]]}, {"site": "O2", "mean": -1.94, "tensor": [[-2.33, 0, -0.18], [0, -1.5, 0], [-0.4, 0, -2.01]]}, {"site": "O3", "mean": -2.13, "tensor": [[-1.65, -0.03, -0.15], [0.17, -2.77, -0.93], [0.05, -0.56, -1.96]]}]}, "structure": {"cell": {"a": 6.38, "b": 5.848, "c": 7.489, "beta": 115.08}, "sites": [["Ba", "2e", 0.2052, 0.25, 0.4677], ["Bi", "2e", 0.3069, 0.25, 0.0352], ["Ga", "2e", 0.78, 0.25, 0.7963], ["O", "2e", 0.9565, 0.25, 0.6596], ["O", "2e", 0.9906, 0.25, 0.061], ["O", "4f", 0.4229, 0.5044, 0.2578]], "relaxed_in": "r²SCAN", "starting_structure": "a calculated one from the Alexandria database"}, "ground_state": {"method": "r²SCAN", "program": "dft", "energy_above_hull_meV_per_atom": 70, "magnetic_order": "none"}, "notes_on_the_results": {"notes": ["The remaining notes are on the crystal's structure and ground state.", "Without spin–orbit coupling, a wide gap in r²SCAN of an oxide of Bi is typically within about 10% of the measured edge of absorption."]}, "run_times": {"this_property": ["HSE06 single point (14 atoms, 18 k-points): 21 s on 16 vCPUs (Intel Xeon).", "HSE06 DFPT permittivity and Born charges with their ground state (14 atoms, 18 k-points, further k-points of its own for the field's response): 88 s on 16 vCPUs (Intel Xeon).", "Together these used 29 vCPU-minutes."]}}